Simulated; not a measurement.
{"formula": "V5MoCr4", "space_group": "P4/mmm", "property": "relaxed structure and formation energy", "method": {"name": "r²SCAN", "program": "dft", "known_error": "On magnetic metals in our tests, it missed measured formation enthalpies by 0.08 eV per atom and volumes by 2% on average. Its competing phases and elements may have used any of our builds. Put on one zero, their energies agreed within 0.13 meV per atom in nine of ten, but about one magnetic run in fifty ended in another state."}, "notes": ["A learned potential took the relaxation's first steps, and DFT finished it. No distortion of lower symmetry was looked for, except any that an order of spins or orbitals brings, so the crystal may be unstable against one.", "The hull is built from a list of measured and predicted phases of these elements, in the same method. Most of those were relaxed by a learned potential and then loosely by DFT, which in a few left the potential's cell as it was.", "In our tests the cohesive energies of 22 transition metals missed by 0.4 eV per atom on average, and a compound carries its elements' errors in proportion.", "The states at the Fermi level are averaged over about 0.1 eV.", "A label such as V1 counts that element's sites, in the structure's order.", "The formation energy is relative to bcc V, bcc Mo and antiferromagnetic bcc Cr.", "Our list of phases has no other structure of this formula, so none was compared.", "r²SCAN puts the magnetic metals Cr, Fe and Co too low in energy beside many of their compounds, so one that has been made can seem unstable, most of all where that element is among its competing phases. In our tests, the formation energies of CoSb, Co₂P, Zr₂Co, HfCo₂, FeGe, FeSi and Cr₃Si lay about 0.1 to 0.2 eV per atom above measured ones, but those of Pt's alloys with Cr or Fe (CrPt₃, FePt, FePt₃ and Fe₃Pt) lay about as far below.", "r²SCAN can give a metal moments that are too large, or that the real one lacks, and can choose the wrong order."], "values": {"formation_energy_eV_per_atom": 0.005, "energy_above_hull_meV_per_atom": 43, "cohesive_energy_eV_per_atom": 4.29, "band_gap_eV": 0.0, "states_at_fermi_level_per_eV_per_atom": 0.89, "unenhanced_sommerfeld_coefficient_mJ_per_K2_per_mol_of_atoms": 2.09, "density_g_per_cm3": 7.09, "volume_Å3_per_atom": 13.09, "magnetic_order": "antiferromagnetic", "kind_of_order_is_decided_in_this_method": true, "net_moment_μB_per_formula_unit": 0.0, "dimensions_of_bonding": 3, "is_polar": false, "nearest_neighbours_Å": {"V–Cr": 2.55, "V–Mo": 2.62}, "neighbours": {"V1": "8 Cr at 2.56 Å and 6 V (2 at 2.91 and 4 at 2.97 Å)", "V2": "8 Cr (4 at 2.55 and 4 at 2.57 Å) and 6 V (1 at 2.91, 1 at 2.94 and 4 at 2.97 Å)", "V3": "4 Cr at 2.56 Å, 4 Mo at 2.62 Å and 6 V (1 at 2.94, 4 at 2.97 and 1 at 3.13 Å)", "Mo": "8 V at 2.62 Å, 4 Mo at 2.97 Å and 2 Cr at 3.03 Å", "Cr1": "8 V (4 at 2.55 and 4 at 2.56 Å) and 6 Cr (2 at 2.93 and 4 at 2.97 Å)", "Cr2": "8 V (4 at 2.56 and 4 at 2.57 Å), 5 Cr (1 at 2.93 and 4 at 2.97 Å) and 1 Mo at 3.03 Å"}, "lowest_mixture_of_other_formulas": [{"formula": "V14Mo", "space_group": "P-1", "share_of_atoms": 0.42, "formation_energy_eV_per_atom": -0.04, "structure_is_from": "our own calculations"}, {"formula": "Cr", "share_of_atoms": 0.4}, {"formula": "V3Mo2", "space_group": "R-3m", "share_of_atoms": 0.18, "formation_energy_eV_per_atom": -0.121, "structure_is_by_analogy": true}], "energy_above_that_mixture_meV_per_atom": 43}, "structure": {"cell": {"a": 2.97, "c": 14.837}, "sites": [["V", "1a", 0, 0, 0], ["V", "2g", 0, 0, 0.196], ["V", "2g", 0, 0, 0.3944], ["Mo", "1d", 0.5, 0.5, 0.5], ["Cr", "2h", 0.5, 0.5, 0.0987], ["Cr", "2h", 0.5, 0.5, 0.296]], "relaxed_in": "r²SCAN", "before_relaxation": {"source": "a calculated one from the Alexandria database", "space_group": "P4/mmm", "cell": {"a": 2.948, "c": 14.773}, "sites": [["V", "1a", 0, 0, 0], ["V", "2g", 0, 0, 0.1958], ["V", "2g", 0, 0, 0.3916], ["Mo", "1d", 0.5, 0.5, 0.5], ["Cr", "2h", 0.5, 0.5, 0.098], ["Cr", "2h", 0.5, 0.5, 0.2948]]}}, "run_times": {"relaxation_and_ground_state": ["The learned potential PET-OMat, first guess at the structure, which DFT may not use (10 atoms): 9 s on 4 vCPUs (AMD EPYC).", "r²SCAN single point, 3 runs (10 atoms, spin-polarised): from 30 s (64 k-points) to 93 s (392 k-points, light settings) on 4 vCPUs (AMD EPYC), summing to 3.2 min.", "r²SCAN single point (20 atoms, 196 k-points, spin-polarised, light settings): 70 s on 16 vCPUs (AMD EPYC).", "r²SCAN relaxation, 5 runs (spin-polarised): from 22 s (10 atoms, 676 k-points, 5 steps) to 44 s (20 atoms, 338 k-points, 4 steps) on 16 vCPUs (AMD EPYC), summing to 2.4 min.", "r²SCAN single point, 76 runs (10 atoms): from 10 s (507 k-points, light settings) to 91 s (507 k-points, spin-polarised, light settings) on 4 vCPUs (AMD EPYC), summing to 45 min.", "r²SCAN single point, 11 runs (20 atoms, spin-polarised): from 13 s to 42 s (both of those: 196 k-points, light settings) on 16 vCPUs, summing to 4.0 min.", "r²SCAN single point with band energies (20 atoms, 338 k-points, bands at 126 k-points, spin-polarised): 59 s on 16 vCPUs (AMD EPYC).", "Together these used 5.5 vCPU-hours."]}}